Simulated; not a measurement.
{"formula": "LaScMoO6", "space_group": "P312", "property": "refractive index and optical absorption", "method": {"name": "r²SCAN by independent particles, moved to HSE06's gap, without excitons, local fields, phonons or spin–orbit coupling", "program": "dft", "known_error": "In our tests on 54 crystals with direct gaps over 1.2 eV, it missed the refractive index measured below the gap by 3% on average, while Abbe numbers were about a quarter too high, and absorption near the edge was often only half the measured."}, "notes": ["r²SCAN misplaces the f levels of La, so the transitions from or to them are unreliable.", "The onsets share the error of HSE06's gap. In our tests on 25 oxides of early transition metals to which it gave 2 to 4 eV, HSE06 missed the measured gap, mostly an edge of absorption, by 0.4 eV on average, and was usually too wide.", "The remaining notes are on the crystal's structure and ground state.", "The gap in r²SCAN is typically 20 to 30% too narrow, by our tests."], "values": {"refractive_index_at_long_wavelengths": 2.18, "electronic_permittivity": 4.77, "refractive_index_at_589_nm": 2.27, "refractive_index_at_589_nm_by_polarisation": {"across c": 2.29, "along c": 2.23}, "birefringence_at_long_wavelengths": 0.057, "birefringence_at_589_nm": 0.061, "abbe_number": 18, "onset_of_direct_absorption_at_1_per_μm_eV": 4.14, "onset_above_band_gap_eV": 0.18, "onset_of_direct_absorption_at_10_per_μm_eV": 4.38, "direct_absorption_at_589_nm_per_μm": 0, "efficiency_of_an_ideal_solar_cell_0.5_μm_thick_by_direct_absorption_percent": 0.0}, "structure": {"cell": {"a": 5.301, "c": 5.112}, "sites": [["La", "1a", 0, 0, 0], ["Sc", "1d", "1/3", "2/3", 0.5], ["Mo", "1f", "2/3", "1/3", 0.5], ["O", "6l", 0.3808, 0.0236, 0.7123]], "relaxed_in": "r²SCAN", "starting_structure": "a calculated one from the Alexandria database"}, "ground_state": {"method": "r²SCAN", "program": "dft", "energy_above_hull_meV_per_atom": 66, "magnetic_order": "none"}, "notes_on_the_results": {"notes": ["Every transition is moved up by 1.01 eV, which makes the least direct gap 3.97 eV, as in HSE06. That is also its band gap, to within 0.02 eV.", "The transition across r²SCAN's least direct gap, at Γ, is forbidden or nearly so: its Kane energy 2|p|²/m is under 0.01 eV. The first transition at that point whose mean Kane energy is 1 eV or more lies 0.69 eV higher.", "The polarisations' onsets lie close together: their spread, from where one reaches 1 per μm to where all do, is 0.03 eV.", "Up to 11 eV, the mean ε₂, smoothed, has peaks of 8.3 at 4.9 eV, 4.5 at 8.4 eV and 6.4 at 10.5 eV."]}, "run_times": {"this_property": ["HSE06 single point with band energies (9 atoms, 81 k-points, bands at 5 k-points): 24 s on 16 vCPUs (AMD EPYC).", "r²SCAN single point with independent-particle optics, 2 runs (9 atoms, 150 k-points): 14 s (1 k-point for the optics, 37 empty bands) and 2.7 min (50 empty bands) on 4 vCPUs (AMD EPYC).", "Together these used 18 vCPU-minutes."]}}